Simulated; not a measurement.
{"formula": "MnFe6Ge", "space_group": "P-6m2", "property": "magnetic ground state among collinear orders", "method": {"name": "r²SCAN", "program": "our DFT code", "known_error": "On metals of V to Ni other than oxides and halides in our tests, it told rightly whether a magnet has a net moment or is an antiferromagnet in 82 of 96, made strong magnets' net moments 14% too large on average, and gave moments to 13 of 22 that have no magnetic order. Its competing phases and elements may have used one too. Put on one zero, their energies agreed within 0.13 meV per atom in nine of ten, but about one magnetic run in fifty ended in another state."}, "notes": ["The moments are spins alone, and a site's is that within a sphere whose radius is about 0.4 of its atom's shortest bond.", "A label such as Fe1 counts that element's sites, in the structure's order.", "Moments that are too large can reverse the polarisation's sign, as they do in iron.", "r²SCAN puts the magnetic metals Cr, Fe and Co too low in energy beside many of their compounds, so one that has been made can seem unstable, most of all where that element is among its competing phases.", "In our tests r²SCAN made most magnetic metals' net moments too large, a few by over half. A weak moment can be several times too large, and even a large one may not be real."], "caution": "Some of these results are doubtful; see the notes after them.", "structure": {"cell": {"a": 5.163, "c": 4.209}, "sites": [["Mn", "1a", 0, 0, 0], ["Fe", "3j", 0.507, 0.493, 0], ["Fe", "3k", 0.8251, 0.1749, 0.5], ["Ge", "1d", "1/3", "2/3", 0.5]], "relaxed_in": "r²SCAN", "starting_structure": "a calculated one from the Alexandria database"}, "values": {"magnetic_order": "ferrimagnetic", "kind_of_order_is_decided_in_this_method": true, "net_moment_μB_per_formula_unit": 10.35, "magnetisation_T": 1.24, "site_moments_μB": {"Mn": -3.9, "Fe1": 2.52, "Fe2": 2.51, "Ge": -0.16}, "spin_polarisation_at_fermi_level_percent": -7, "list_of_orders": [{"order": "the ground state's order (spins opposed in none of the Fe2–Fe2 pairs at 2.49 Å, none of the Fe1–Fe2 pairs at 2.57 Å and all of the Fe1–Mn pairs at 2.62 Å)", "energy_meV_per_magnetic_atom": -27}, {"order": "parallel spins", "energy_meV_per_magnetic_atom": 0}, {"order": "spins opposed in none of the Fe2–Fe2 pairs at 2.49 Å, none of the Fe1–Fe2 pairs at 2.57 Å and 1/3 of the Fe1–Mn pairs at 2.62 Å", "energy_meV_per_magnetic_atom": 25}]}, "ground_state": {"method": "r²SCAN", "program": "our DFT code", "energy_above_hull_meV_per_atom": 127}, "repeats": [{"of": "relaxation and ground state", "report": ["VASP relaxed MnFe₆Ge again in r²SCAN, from our DFT code's structure but with its own starting spins, with VASP's own PAW files and energies of the elements. Our DFT code's values are in brackets.", "It has space group P-6m2, with a = 5.162 Å (5.163 Å), c = 4.208 Å (4.209 Å), and no atom shifted by more than 0.001 Å within the cell.", "Formation energy: 0.059 eV per atom (0.059).", "Volume: 12.14 Å³ per atom (12.15).", "Gap: 0.00 eV (0.00).", "Net moment: 10.39 μB per formula unit (10.35).", "Largest site moment: 3.90 μB (3.90).", "Magnetism: ferrimagnetic, with a net moment of 10.39 μB per formula unit (μ₀M = 1.247 T). Spins are parallel out to 2.54 Å, and opposed in all of the Fe1–Mn pairs at 2.58 Å and in all of the Fe2–Mn pairs at 2.62 Å. The moments within atomic spheres, whose radii are about 0.4 of each atom's shortest bond and so grow with it, are Mn −3.90, Fe1 2.53, Fe2 2.52, Ge −0.16 μB.", "This is the lowest state found from 24 collinear starts. On the structure relaxed from parallel spins, rougher runs with fewer k-points give the states these energies in meV per Mn or Fe atom, by the share of pairs that are opposed: this order (none of Fe2–Fe2 at 2.48 Å, none of Fe1–Fe2 at 2.57 Å and all of Fe1–Mn at 2.63 Å), −28; parallel, 0; none of Fe2–Fe2 at 2.48 Å, none of Fe1–Fe2 at 2.57 Å and 1/3 of Fe1–Mn at 2.63 Å, +27. With each relaxed and with the full k-points, this state lies 40 meV per Mn or Fe atom below parallel spins. The list leaves out further states, from +95 up."], "run_times": {"this_calculation": ["VASP, r²SCAN single point, 7 runs (8 atoms, spin-polarised, light settings): from 2.2 min (80 k-points) to 11 min (432 k-points) on 4 vCPUs, summing to 42 min.", "VASP, r²SCAN single point, 22 runs (spin-polarised): from 4.1 min (8 atoms, 640 k-points) to 48 min (16 atoms, 245 k-points, light settings) on 16 vCPUs, summing to 4.7 h.", "The learned potential PET-OMat, finite-difference Hessian to precondition DFT's relaxation, 5 runs (8 atoms): 8 to 14 s each on 4 vCPUs, summing to 51 s.", "VASP, r²SCAN relaxation, 5 runs (8 atoms, spin-polarised): from 12 min (640 k-points, 3 steps) to 99 min (252 k-points, 12 steps) on 16 vCPUs, summing to 2.9 h.", "VASP, r²SCAN single point with band energies (8 atoms, 640 k-points, bands at 116 k-points, spin-polarised): 12 min on 16 vCPUs (AMD EPYC).", "Together these used 127 vCPU-hours."]}}], "notes_on_the_results": {"notes": ["By their coarse meshes of k-points, the list's energies can be several meV off.", "The polarisation is averaged over about 0.1 eV, and is negative since it favours the minority spin.", "Spins are parallel out to 2.54 Å, and opposed in all of the Fe1–Mn pairs at 2.58 Å and in all of the Fe2–Mn pairs at 2.62 Å.", "This is the lowest state found from 24 collinear starts. The list's distances and energies, per Mn or Fe atom, are from rougher runs with fewer k-points, on the structure relaxed from parallel spins. With the two compared states relaxed and with the full k-points, this state lies 39 meV per Mn or Fe atom below parallel spins. The list leaves out further states, from +93 up."]}}